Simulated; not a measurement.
{"formula": "Ba2Mg2GeSi", "space_group": "P-6m2", "property": "elastic stiffness", "method": {"name": "r²SCAN, from the stresses under strains of about 1% with the atoms relaxed, at 0 K", "program": "dft", "known_error": "In our tests of r²SCAN on semiconductors and insulators without moments, the bulk modulus was typically 6% from the measured one (167 crystals), and the shear modulus 4%, mostly too high (57). The strained cells have tetrahedra with Blöchl's correction."}, "notes": ["The constants are the independent ones, in Voigt's notation, with x along a and y in the plane of a and b.", "The first three moduli are a polycrystal's, as Hill's means of Reuss's and Voigt's bounds, and they give the sound speeds and the Debye temperature. The hydrostatic bulk modulus is a single crystal's, in the limit of zero pressure. The minimum conductivity is Cahill's estimate of what vibrations alone would carry in the same solid fully disordered, at high temperature, and isn't the crystal's.", "An elastically stable crystal can still have unstable vibrations."], "caution": "The crystal's structure or ground state is in some doubt; see the notes after the results.", "structure": {"cell": {"a": 4.712, "c": 9.593}, "sites": [["Ba", "2g", 0, 0, 0.2493], ["Mg", "1c", "1/3", "2/3", 0], ["Mg", "1f", "2/3", "1/3", 0.5], ["Ge", "1d", "1/3", "2/3", 0.5], ["Si", "1e", "2/3", "1/3", 0]], "relaxed_in": "r²SCAN", "starting_structure": "a calculated one from the Open Quantum Materials Database"}, "values": {"bulk_modulus_GPa": 36.5, "shear_modulus_GPa": 28.8, "young_modulus_GPa": 68.4, "poisson_ratio": 0.19, "elastically_stable": true, "elastic_constants_GPa": {"C11": 89.6, "C12": 20.7, "C13": 19.0, "C33": 47.0, "C44": 28.8}, "density_g_per_cm3": 3.82, "hydrostatic_bulk_modulus_GPa": 34.8, "bulk_modulus_bounds_GPa": [34.8, 38.2], "shear_modulus_bounds_GPa": [28.0, 29.6], "universal_anisotropy_index": 0.38, "bulk_over_shear_modulus": 1.27, "young_moduli_along_x_y_z_GPa": [79.9, 79.9, 40.5], "linear_compressibilities_along_x_y_z_per_TPa": [6.28, 6.28, 16.2], "longitudinal_sound_speed_km_per_s": 4.43, "transverse_sound_speed_km_per_s": 2.75, "mean_sound_speed_km_per_s": 3.03, "debye_temperature_K": 288, "minimum_lattice_thermal_conductivity_W_per_m_K": 0.56}, "ground_state": {"method": "r²SCAN", "program": "dft", "energy_above_hull_meV_per_atom": 91, "magnetic_order": "none"}, "notes_on_the_results": {"notes": ["The remaining notes are on the crystal's structure and ground state.", "Another structure of this formula, one from OQMD in space group P4mm, lies 91 meV per atom below the crystal.", "In r²SCAN, a gap as narrow as this crystal's is often half the real one, or less."]}, "run_times": {"this_property": ["r²SCAN relaxation in a fixed cell for the elastic constants, 4 runs (6 atoms, 1,575 k-points): from 9 s (1 step) to 58 s (4 steps) on 16 vCPUs (Intel Xeon), summing to 2.0 min."]}}